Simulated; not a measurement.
{"formula": "FeSi4P4", "space_group": "P1", "property": "point defect", "of": {"defect": "N on P's site", "site": ["P", "1a", 0.7637, 0.6423, 0.5646]}, "method": {"name": "HSE06 supercell at one k-point, with the atoms held where r²SCAN left them after a search in PBEsol, and corrected for its size", "program": "VASP 6.6.1, with our DFT code for the band gap and the permittivities, and pydefect 0.10.1 for the correction"}, "notes": ["An electron that might trap itself beside it wasn't sought. Only the nearest neighbours are listed, so longer bonds may be left out.", "HSE06 may make the gap of a non-magnetic compound of Fe far too wide, as it does pyrite's by over 1 eV, so levels may lie nearer one edge or both than is given.", "The remaining notes are on the crystal's structure and ground state.", "The gap in r²SCAN is typically 20 to 30% too narrow, by our tests."], "structure": {"cell": {"a": 4.873, "b": 5.545, "c": 6.06, "alpha": 85.34, "beta": 68.37, "gamma": 70.39}, "sites": [["Fe", "1a", 0, 0, 0], ["Si", "1a", 0.2385, 0.3382, 0.431], ["Si", "1a", 0.3458, 0.5999, 0.8853], ["Si", "1a", 0.681, 0.7771, 0.2165], ["Si", "1a", 0.8473, 0.9715, 0.6973], ["P", "1a", 0.1568, 0.0112, 0.3092], ["P", "1a", 0.3296, 0.2194, 0.7686], ["P", "1a", 0.6341, 0.3998, 0.1177], ["P", "1a", 0.7637, 0.6423, 0.5646]], "relaxed_in": "r²SCAN", "starting_structure": "a calculated one from the Materials Project"}, "values": {"host_band_gap_eV": 1.87, "stable_charges": [0], "transition_levels": []}, "ground_state": {"method": "r²SCAN", "program": "our DFT code", "energy_above_hull_meV_per_atom": 0, "magnetic_order": "none"}, "notes_on_the_results": {"notes": ["Charges from +2 to −2 were calculated, in a supercell of 63 atoms whose images lie 9.5 Å apart. There, at one mean-value k-point, away from Γ, VASP relaxed 20 defect structures with PBEsol, and then, with r²SCAN, the best at each charge that the defect held. A relaxation stops, often at its first step in the second functional, once it is predicted to gain under 4 meV more in the first or 8 meV in the second, and that gain is counted. One that runs out of steps may have up to 50 meV left. The size correction (after Kumagai and Oba) uses a static permittivity of 16.7 to 20.0 by axis. Of three sites it is on the one that is lowest at a charge of 0, by 0.39 and 0.61 eV in PBEsol. Its other charges were started only there, and on another site its levels may differ. Of the four sites that P has, only three were calculated.", "VASP then ran HSE06 on three of the defect's structures and on the perfect cell, with the atoms held. Those are the states that were stable in r²SCAN or might become so, and the hybrid hasn't tested any other charge. The valence-band top is the perfect cell's highest level, moved by r²SCAN's step from its k-point to the true top, and the gap of 1.9 eV is HSE06's by our DFT code.", "The defect is neutral at every Fermi level, with no level found in the gap. No positive state was found to be stable in the gap. No negative state was found to be stable in the gap (though the crossing (0/−1) lies only 0.21 eV inside the conduction band).", "Counting from the valence-band top, the study from r²SCAN's energies, in the same gap, has no level in the gap.", "At a charge of 0, it has 4 Si at 1.89 to 2.07 Å, where P had 4 Si at 2.25 to 2.31 Å."], "on_the_method": {"known_error": "This sort of defect wasn't checked systematically, but donors' levels deeper than 0.1 eV were 0.3 eV from measured ones on average, and anion vacancies' 0.5 eV."}}, "run_times": {"this_property": ["Our DFT code, r²SCAN single point (9 atoms, 75 k-points): 10 s on 4 vCPUs (Intel Xeon 6975P-C).", "Our DFT code, HSE06 single point with band energies (9 atoms, 120 k-points, bands at 8 k-points): 3.6 min on 16 vCPUs (AMD EPYC).", "Our DFT code, r²SCAN single point with band energies (9 atoms, 150 k-points, bands at 4 k-points): 14 s on 4 vCPUs (Intel Xeon 6975P-C).", "Our DFT code, r²SCAN DFPT Γ-point phonons, permittivity and Born charges with their ground state (9 atoms, 120 k-points, further k-points of its own for the field's response): 60 s on 16 vCPUs (AMD EPYC).", "pydefect, finite-size charge corrections, 19 runs: 1 to 2 s each on 4 vCPUs (AMD EPYC), summing to 21 s.", "Its runs, timed or not, include those on the perfect crystal, and the semilocal search for the defect's structures."]}}